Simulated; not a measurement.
{"formula": "SbPO4", "space_group": "P2_1/m", "property": "point defect", "of": {"defect": "F on O's site", "site": ["O", "4f", 0.1758, 0.5698, 0.2301]}, "method": {"name": "r²SCAN+rVV10 supercell at one k-point, searched from several starting structures in PBEsol, corrected for its size, and set against HSE06's band edges", "program": "VASP 6.6.1, with our DFT code for the band edges and the permittivity, and pydefect 0.10.1 for the correction", "known_error": "Twenty donors' levels were 0.15 eV from measured ones on average, but the seven deeper than 0.1 eV were 0.4 off and the worst 1.4; formation energies were 0.5 eV off for Schottky and Frenkel pairs, nearly all in halides, and a like calculation of neutral oxygen vacancies was 0.8 eV off."}, "notes": ["Charges from +1 to −3 were calculated, in a supercell of 48 atoms whose images lie 9.5 Å apart. There, at one mean-value k-point, away from Γ, VASP relaxed 19 defect structures with PBEsol, and then, with r²SCAN+rVV10, the best at each charge that the defect held. A relaxation stops, often at its first step in the second functional, once it is predicted to gain under 4 meV more in the first or 8 meV in the second, and that gain is counted. One that runs out of steps may have up to 50 meV left. The size correction (after Kumagai and Oba) uses a static permittivity of 6 to 33 by axis. Of three sites it is on the one that is lowest at a charge of +1, by 0.13 and 0.58 eV in PBEsol. Its other charges were started only there, and on another site its levels may differ.", "The remaining notes are on the crystal's structure and ground state.", "The gap in r²SCAN+rVV10 is typically 20 to 30% too narrow, by our tests."], "caution": "Some of these results are doubtful; see the notes after them.", "values": {"stable_charges": null, "transition_levels": null, "formation_energy_with_fermi_level_at_valence_band_top_eV": null, "formation_energy_with_fermi_level_in_mid_gap_eV": null}, "structure": {"cell": {"a": 4.728, "b": 6.761, "c": 5.069, "beta": 94.91}, "sites": [["Sb", "2e", 0.2044, 0.25, 0.1733], ["P", "2e", 0.7227, 0.25, 0.6083], ["O", "2e", 0.3948, 0.25, 0.5523], ["O", "2e", 0.8277, 0.25, 0.3251], ["O", "4f", 0.1758, 0.5698, 0.2301]], "relaxed_in": "r²SCAN+rVV10", "starting_structure": "a calculated one from the Materials Project"}, "ground_state": {"method": "r²SCAN+rVV10", "program": "our DFT code", "energy_above_hull_meV_per_atom": 0, "magnetic_order": "none"}, "notes_on_the_results": {"notes": ["The band edges are HSE06's, by our DFT code, 5.5 eV apart. Aligned by the mean electrostatic potential, HSE06's valence-band top lies 0.52 eV below r²SCAN+rVV10's, and its conduction-band bottom 0.38 eV above r²SCAN+rVV10's, whose gap is 4.56 eV with the supercell's settings. These values leave out spin–orbit coupling, which narrows the ground state's gap by 0.03 eV. Unless it is said below, a deep level stays put while those edges move, so its depth changes by that edge's shift.", "The defect's levels aren't settled, since at a charge of −3 the whole cell rearranged. Started from the same rearrangement, the perfect supercell gains nothing that matters in PBEsol, so the rearrangement is the defect's own, and reaches too far for this cell.", "The study goes on without counting those runs of the defect, so none of the numbers below is settled. That leaves no calculated state at a charge of −3, though one there may be stable. It may lie far lower, so any formation energy below may be far too high, and any charge beyond those that were calculated is a guess. As the Fermi level rises through the gap, the defect's charge goes from +1 to −1, then −2. (+1/−1) lies 3.52 eV above the valence-band top and 1.95 eV below the conduction-band bottom. It takes more than one electron at once (negative U), and there the charge 0 lies 0.76 eV higher. (−1/−2) lies 4.14 eV above the valence-band top and 1.32 eV below the conduction-band bottom. A missing state could only deepen the donor level.", "At a charge of +1, it has 1 P at 1.58 Å, where O had 1 P at 1.52 Å, and lies 0.3 Å off the site. At a charge of −1, it has 2 Sb at 2.18 to 2.47 Å and 1 O at 2.52 Å, where O had 1 P at 1.52 Å and 1 Sb at 2.19 Å (of which 1 P is now 2.74 Å away), and lies 2.0 Å off the site. At a charge of −2, with one unpaired electron and 47% of the atoms' spin on one Sb, it has 2 Sb at 2.14 to 2.20 Å and 1 O at 2.49 Å, where O had 1 P at 1.52 Å and 1 Sb at 2.19 Å (of which 1 P is now 2.75 Å away), and lies 2.1 Å off the site, and one Sb atom has moved 0.9 Å towards the defect's site.", "Formation energy, not settled: 0.61 eV with the Fermi level in mid-gap (−2.12 eV at the valence-band top and −1.87 eV at the conduction-band bottom), under the conditions of growth that favour the defect most, with chemical potentials, counted from the elements at 0 K, of −3.41 eV for F and −3.07 eV for O, in equilibrium with elemental Sb, solid Sb₂P₄O₁₃ (structure by analogy) and solid SbPO₂F₄ from our own calculations. Where the energy is below zero, the defect would form until it had moved the Fermi level.", "At a charge of −2 the defect can capture a hole from the valence-band top, which frees 4.14 eV. Its luminescence isn't settled, since its levels aren't, so these numbers are only for information. The atoms then move, by 12.5 amu^½ Å in mass-weighted distance, and give 1.37 eV to phonons, so the emission peaks at 2.78 eV. Of that relaxation, 0.47 eV is the correction for the cell's size, mostly for the ions' polarisation beyond it. The motion and its forces are only those within the cell. By the forces that set off that motion, the phonons' mean energy is 52 meV, and so the Huang–Rhys factor is 26. That makes the band 0.63 eV wide at half its height in the cold, and 0.72 eV at 300 K. The two states' parabolas cross 1.4 eV up, which is the classical barrier to capture without light. Any error in HSE06's gap passes into these energies.", "At a charge of −1 and −3 at least one starting structure didn't settle, or rearranged the whole cell, and is left out.", "These further numbers aren't settled. A state at a charge of −3 isn't counted, since the whole cell rearranged. If it is counted, then by r²SCAN+rVV10's own states, at +1, 0, −1, −2 and −3, (−2/−3) lies 1.19 eV below the conduction-band bottom.", "At a charge of −1 and −2 it has moved so far that it is really an interstitial beside a vacancy. Only the nearest neighbours are listed, so longer bonds may be left out."]}, "run_times": {"this_property": ["Our DFT code, r²SCAN single point, 2 runs (12 atoms): 7 s (60 k-points) and 16 s (240 k-points) on 4 vCPUs (AMD EPYC).", "Our DFT code, r²SCAN single point with band energies (12 atoms, 60 k-points, bands at 128 k-points): 8 s on 16 vCPUs (AMD EPYC).", "Our DFT code, r²SCAN single point with band energies, 2 runs (12 atoms): 8 s (108 k-points, bands at 4 k-points) and 10 s (60 k-points, bands at 29 k-points) on 4 vCPUs (AMD EPYC).", "Our DFT code, HSE06 single point with band energies (12 atoms, 45 k-points, bands at 6 k-points): 54 s on 16 vCPUs (AMD EPYC).", "Our DFT code, r²SCAN DFPT Γ-point phonons, permittivity and Born charges with their ground state (12 atoms, 60 k-points, further k-points of its own for the field's response): 22 s on 16 vCPUs (AMD EPYC).", "pydefect, finite-size charge corrections, 22 runs: 2 to 3 s each on 4 vCPUs, summing to 45 s.", "Its runs, timed or not, include those on the perfect crystal, and any on an element, but not those behind its hull of competing phases."]}}